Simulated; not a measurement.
{"series": "infrared bands: on α-cristobalite SiO₂(101) with 4.9 single silanols per nm²: Hf(C₅H₅)₂L₂ binds at O–H and loses L as HL", "what_changes": "the ligand L", "about": "These values are gathered from the members' own records, and the series may have further members that aren't given here. A pair of members is compared in the methods that have both. The methods disagree on it if two put it in opposite orders, each by more than any stated margin, and it's otherwise too close to tell if one is within that margin. Signs are counted likewise. A percentage is null where the mean size is within the margin. Agreement between methods doesn't show that they're right.", "quantities": [{"quantity": "the harmonic wavenumber of the mean C–H stretch of CH on two C and M, after the step, in cm⁻¹", "methods_and_checks": ["Plane-wave PAW DFT on slabs in VASP 6.6.1, with each method's force constants at its own minimum, for the atoms around the named group alone. In the quantity's name, M stands for an added group's central atom, A for one of the face's own atoms other than C, N, O or a chalcogen, and Hal for a halogen. A mean is over r²SCAN+rVV10's modes of that motion, by our code's assignment, whatever their phase or intensity, so neither it nor a highest mode need be where a member's band peaks. The other methods' modes are matched to those. Anharmonicity, which these values lack, lowers a stretch of H by about 4%, or more if it's hydrogen-bonded. Against 27 measured bands of groups on oxides and nitrides, mostly as powders or films, r²SCAN+rVV10's wavenumbers (with anharmonicity for stretches of H, and otherwise harmonic) are a median 1.5% off, or 27 cm⁻¹, with 11 too high. 25 are within 6%, and the worst is 9% off. Of 24 differences of 20 cm⁻¹ or more between like bands, 19 have the right sign, and their median error is 60%. 2 more measured bands couldn't be matched with a calculated one. 1 hadn't finished, and couldn't turn the verdict. That missed our marks, which were a median of 2.5%, nine in ten within 6%, four signs in five, and differences to 50%."], "members": [{"member": "Cl", "note": "Here it's the mean C–H stretch of CH on two C and Hf.", "r²SCAN+rVV10": 3229.0, "rev-vdW-DF2": 3145.0, "PBEsol": 3147.0}, {"member": "Me", "note": "Here it's the mean C–H stretch of CH on two C and Hf.", "r²SCAN+rVV10": 3220.0, "rev-vdW-DF2": 3140.0, "PBEsol": 3150.0}], "agreement": {"margin": 10.0, "all methods": {"on_each_member's_sign": {"agree": 2, "disagree": 0}, "on_each_pair's_order": {"agree": 0, "disagree": 0, "too_close_to_tell": 1}}, "rev-vdW-DF2 against r²SCAN+rVV10": {"on_each_member's_sign": {"agree": 2, "disagree": 0}, "on_each_pair's_order": {"agree": 0, "disagree": 0, "too_close_to_tell": 1}, "mean_difference": -82.0, "mean_absolute_difference_as_percent_of_the_mean_size": 2.5, "mean_absolute_difference_in_changes_between_members_as_percent_of_their_mean_size": null}, "PBEsol against r²SCAN+rVV10": {"on_each_member's_sign": {"agree": 2, "disagree": 0}, "on_each_pair's_order": {"agree": 0, "disagree": 0, "too_close_to_tell": 1}, "mean_difference": -76.0, "mean_absolute_difference_as_percent_of_the_mean_size": 2.4, "mean_absolute_difference_in_changes_between_members_as_percent_of_their_mean_size": null}}}, {"quantity": "the harmonic wavenumber of the highest heavy-atom stretch of O on A and M, after the step, in cm⁻¹", "methods_and_checks": ["Plane-wave PAW DFT on slabs in VASP 6.6.1, with each method's force constants at its own minimum, for the atoms around the named group alone. In the quantity's name, M stands for an added group's central atom, A for one of the face's own atoms other than C, N, O or a chalcogen, and Hal for a halogen. A mean is over r²SCAN+rVV10's modes of that motion, by our code's assignment, whatever their phase or intensity, so neither it nor a highest mode need be where a member's band peaks. The other methods' modes are matched to those. Anharmonicity, which these values lack, lowers a stretch of H by about 4%, or more if it's hydrogen-bonded. Against 27 measured bands of groups on oxides and nitrides, mostly as powders or films, r²SCAN+rVV10's wavenumbers (with anharmonicity for stretches of H, and otherwise harmonic) are a median 1.5% off, or 27 cm⁻¹, with 11 too high. 25 are within 6%, and the worst is 9% off. Of 24 differences of 20 cm⁻¹ or more between like bands, 19 have the right sign, and their median error is 60%. 2 more measured bands couldn't be matched with a calculated one. 1 hadn't finished, and couldn't turn the verdict. That missed our marks, which were a median of 2.5%, nine in ten within 6%, four signs in five, and differences to 50%."], "members": [{"member": "Cl", "note": "Here it's the highest heavy-atom stretch of O on Hf and Si.", "r²SCAN+rVV10": 1046.0, "rev-vdW-DF2": 1014.0, "PBEsol": 1025.0}, {"member": "Me", "note": "Here it's the highest heavy-atom stretch of O on Hf and Si.", "r²SCAN+rVV10": 1045.0, "rev-vdW-DF2": 1013.0, "PBEsol": 1013.0}], "agreement": {"margin": 10.0, "all methods": {"on_each_member's_sign": {"agree": 2, "disagree": 0}, "on_each_pair's_order": {"agree": 0, "disagree": 0, "too_close_to_tell": 1}}, "rev-vdW-DF2 against r²SCAN+rVV10": {"on_each_member's_sign": {"agree": 2, "disagree": 0}, "on_each_pair's_order": {"agree": 0, "disagree": 0, "too_close_to_tell": 1}, "mean_difference": -32.0, "mean_absolute_difference_as_percent_of_the_mean_size": 3.1, "mean_absolute_difference_in_changes_between_members_as_percent_of_their_mean_size": null}, "PBEsol against r²SCAN+rVV10": {"on_each_member's_sign": {"agree": 2, "disagree": 0}, "on_each_pair's_order": {"agree": 0, "disagree": 0, "too_close_to_tell": 1}, "mean_difference": -26.5, "mean_absolute_difference_as_percent_of_the_mean_size": 2.5, "mean_absolute_difference_in_changes_between_members_as_percent_of_their_mean_size": null}}}]}